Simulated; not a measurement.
{"formula": "Ru2VSi", "space_group": "Fm-3m", "property": "relaxed structure and ground state", "method": {"name": "SCAN", "program": "VASP 6.6.1", "in_general": "The crystal is relaxed with density functional theory in VASP, a plane-wave PAW code, using SCAN, a meta-GGA functional, with spin. DFT starts from a learned potential's guess (PET-MAD or PET-OMat) where that lies near the starting structure, and from the starting structure too where the guess goes far. A few collinear magnetic orders are tried wherever a moment survives, and the relaxation keeps the starting symmetry unless such an order lowers it. All this is at 0 K, for perfectly ordered crystals, without zero-point energy, spin–orbit coupling, a Hubbard U or long-range dispersion forces. VASP gives the energies, forces and stresses, and our own optimiser moves the atoms and the cell, with the stress corrected for the finite cutoff."}, "values": {"volume_Å3_per_atom": 12.68, "density_g_per_cm3": 9.21, "formation_energy_eV_per_atom": -0.705, "band_gap_eV": 0.0, "magnetic_order": "antiferromagnetic", "net_spin_moment_μB_per_formula_unit": 0.0, "largest_atomic_spin_moment_μB": 0.9}, "structure": {"cell": {"a": 5.875}, "sites": [["Ru", "8c", 0.25, 0.25, 0.25], ["V", "4a", 0, 0, 0], ["Si", "4b", 0.5, 0.5, 0.5]], "relaxed_in": "SCAN", "starting_structure": "a calculated one from the Materials Project", "before_relaxation": {"space_group": "Fm-3m", "cell": {"a": 5.907}, "sites": [["Ru", "8c", 0.25, 0.25, 0.25], ["V", "4a", 0, 0, 0], ["Si", "4b", 0.5, 0.5, 0.5]]}}, "notes_on_the_results": {"notes": ["Relaxed Ru₂VSi: space group Fm-3m, 4 atoms in the primitive cell, 12.68 Å³ per atom, 9.21 g/cm³", "Neighbours: Ru has 4 V at 2.54 Å, 4 Si at 2.54 Å and 6 Ru at 2.94 Å. V has 8 Ru at 2.54 Å and 6 Si at 2.94 Å. Si has 8 Ru at 2.54 Å and 6 V at 2.94 Å.", "Formation energy: −0.705 eV per atom, from hcp Ru (space group P6_3/mmc), bcc V (space group Im-3m, ferromagnetic in SCAN, unlike the real metal) and Si (space group Fd-3m).", "Magnetism: undecided, since the lowest states are too close to rank with confidence. One has a net moment of 1.0 μB per formula unit, and the results here are for another, which is antiferromagnetic, with no net moment. Spins are opposed in 2/3 of the V–V pairs at 4.15 Å and in none at 5.88 Å. The spins form alternating (100) layers, 2.9 Å apart. The moments within atomic spheres, whose radii are about 0.4 of each atom's shortest bond and so grow with it, are V ±0.90 μB.", "This is the lowest state found from six collinear starts. On the structure relaxed from parallel spins, rougher runs with fewer k-points give the states these energies in meV per V, by the share of V–V pairs that are opposed: this order (2/3 at 4.16 Å and none at 5.88 Å), −6.7; parallel, 0; 2/3 at 4.16 Å and 1/3 at 5.88 Å, +2.1; 7/12 at 4.16 Å and half at 5.88 Å, +4.7. With each relaxed and with the full k-points, this state lies 5.1 meV per V below parallel spins. The list leaves out further states, from +24 up.", "Band gap (SCAN): none, so it is a metal. The density of states at the Fermi level, averaged over about 0.1 eV, is 0.40 per eV per atom."]}, "run_times": {"this_calculation": ["The learned potential PET-OMat, first guess at the structure, which DFT may not use (4 atoms): 7 s on 4 vCPUs (Intel Xeon).", "VASP, SCAN single point, 7 runs (light settings): from 2.0 min (4 atoms, 5×5×5 k-mesh, spin-polarised) to 51 min (16 atoms, 128 k-points, spin-polarised) on 4 vCPUs (AMD EPYC), summing to 95 min.", "VASP, SCAN single point, 2 runs (spin-polarised): 11 min (8 atoms, 1,372 k-points) and 20 min (16 atoms, 128 k-points, light settings) on 16 vCPUs.", "The learned potential PET-OMat, finite-difference Hessian to precondition DFT's relaxation, 3 runs: from 9 s (4 atoms) to 13 s (8 atoms) on 4 vCPUs (AMD EPYC), summing to 33 s.", "VASP, SCAN relaxation, 4 runs (spin-polarised): from 4.5 min (4 atoms, 7×7×7 k-mesh, 3 steps) to 16 min (4 atoms, 13×13×13 k-mesh, 3 steps) on 16 vCPUs, summing to 40 min.", "VASP, SCAN single point with band energies (8 atoms, 1,372 k-points, bands at 123 k-points, spin-polarised): 20 min on 16 vCPUs (AMD EPYC).", "Together these used 31 vCPU-hours."]}}